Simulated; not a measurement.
{"what": "The passage of one Zn atom through monolayer 1T-PtS₂ with two S vacancies, one in each face and as close as they can be.", "series": ["Metals through monolayer 1T-PtS₂ with two S vacancies, one in each face and as close as they can be (the metal changes)", "Zn through openings in monolayer 1T-PtS₂ (the opening changes)", "Zn through sheets with two chalcogen vacancies, one in each face and as close as they can be (the sheet changes)"], "method": "Plane-wave PAW DFT in our DFT code, with a smooth cutoff about 570 eV, Gaussian smearing of 0.01 eV, a dipole correction and a search for lower electronic states at each minimum and top. Structures, and every value that names no other method, are from r²SCAN+rVV10 on Γ alone, at its own lattice constant. The values of HSE06+rVV10, rev-vdW-DF2, RPBE are single points at those structures, and not their own minima or saddles. HSE06's rVV10 has our DFT code's own fitted damping. RPBE has no dispersion. Each value under energies includes the change that r²SCAN+rVV10 gave on a Γ-centred 3×3 k-mesh. The periodic cell is neutral, with one guest, and the sheet free-standing, with no substrate, metal film or field. Energies are static, with no zero-point or thermal terms, and with collinear spin and no spin–orbit coupling.", "search": "The learned potential PET-MAD-S 1.6 proposed the structures: it dropped the atom on up to ten spots of each face (or of one, where they're alike) and put it at 16 random places in the sheet, all within 3.3 Å of the defect's middle, and relaxed 14 ways through, of which 1 had its minima relaxed in DFT. The minima and tops given here were then relaxed in r²SCAN+rVV10, with every atom free and the cell fixed, the tops by a climbing elastic band. The atom was also dropped into the widest channel in r²SCAN+rVV10 itself. The path is the lowest over all those hops, which may be joined through copies by symmetry. Hops that looked far lower than the highest weren't climbed. No path was tried on which the atom stays behind in place of one of the sheet's, so a lower route may exist.", "lab_check": "The barriers are unchecked, as we found no measured one for a metal's passage through a known opening. Against related measurements, mostly on supported sheets or bulk crystals, r²SCAN+rVV10 missed two of our marks. Taking a top under the free atom's energy plus 0.3 eV as passable, it gave 4 of 5 reported outcomes (3 of them inferred with DFT's help), but not the only one that was blocked, Au at bilayer silica. For K on graphene it gave a binding 46% (0.46 eV) stronger, and a height just over 7% lower, than those on graphite, against marks of 25% and 7%. It met our marks on 6 bond lengths in graphene's holes (1.2% off on average; 4 are EXAFS fits of N-doped carbon powders) and on adatoms' sites and magnetism (5 of 6 right, but not Co's site).", "known_errors": "The search can miss a lower path or minimum. A second one, with other random starts and twice the effort, moved 5 of 58 random cases' barriers by over 0.1 eV: one down by 0.4 eV (53%), and four up by 8 to 14%. Another learned potential led DFT to a barrier over 0.1 eV lower in 2 of 27 (by 4 to 5%), and to such a deeper minimum in 1 of 28 (by 7% of its binding). Cells about twice as large moved 10 barriers by 0.05 eV on average (1.5% of their mean, but 45% of the smallest), and their binding energies by up to 7%, though the cases that depend most on the k-mesh weren't among them. In 4 cases VASP, on the same structures, differed by up to 0.02 eV in the barrier (at most 8%) and up to 0.13 eV in the binding energy (29% of that one).", "definitions": "A minimum counts if the guest has pulled none of the sheet's atoms from its place and lies within 4.1 Å of the defect's axis, or else only where no other was found. A landing is the lowest such one that an atom dropped from that side relaxed into, which can lie within the sheet, or at which the proposed paths stopped at over 1.8 Å from the middle on that side, if the way from there has the same top. A barrier is the path's top over that landing, so it leaves out the energy to get away again afterwards. The binding energy is the free atom's and the empty sheet's, less that of the deepest minimum that counts, which needn't lie on the path. A height is over the sheet's middle plane, as that lies about the atom. The solid metal is hcp Zn.", "empty_sheet": {"cell": "Pt16S30", "unstrained_lattice_constant_A": 3.524, "faces_are_alike": true, "widest_straight_channel_radius_to_the_nuclei_A": 1.9, "cell_moment_muB": {"r²SCAN+rVV10": 0.0, "HSE06+rVV10": 0.0, "rev-vdW-DF2": 0.0, "RPBE": 0.0}, "highest_filled_and_lowest_empty_level_from_the_upper_vacuum_eV": {"r²SCAN+rVV10": [-6.14, -5.29], "HSE06+rVV10": [-6.33, -5.17]}, "about": "This is the lowest form that was found from starts near the plain cut. One whose atoms have hopped to other sites could be lower.", "largest_move_as_the_opening_relaxed_A": 0.17}, "free_atom_moment_muB": {"r²SCAN+rVV10": 0.0, "HSE06+rVV10": 0.0, "rev-vdW-DF2": 0.0, "RPBE": 0.0}, "outcome": "A trap lies on the path, out of which the atom has to climb about 1.1 eV in r²SCAN+rVV10, more than the barrier from above.", "energies": {"barrier_from_above_eV": {"r²SCAN+rVV10": 0.77, "HSE06+rVV10": 0.87, "rev-vdW-DF2": 1.01, "RPBE": 1.07}, "binding_energy_eV": {"r²SCAN+rVV10": 2.07, "HSE06+rVV10": 1.97, "rev-vdW-DF2": 1.41, "RPBE": 0.94}, "top_over_the_free_atom_eV": {"r²SCAN+rVV10": -1.04, "HSE06+rVV10": -1.0, "rev-vdW-DF2": -0.14, "RPBE": 0.43}, "top_over_the_deepest_minimum_eV": {"r²SCAN+rVV10": 1.03, "HSE06+rVV10": 0.97, "rev-vdW-DF2": 1.27, "RPBE": 1.36}, "deepest_minimum_over_the_solid_metal_eV": {"r²SCAN+rVV10": -0.38}, "top_over_the_solid_metal_eV": {"r²SCAN+rVV10": 0.64}}, "agreement": {"barrier_from_above": "The 4 functionals span 0.30 eV (39% of r²SCAN+rVV10's value), and agree on the sign.", "binding_energy": "The 4 functionals span 1.13 eV (55% of r²SCAN+rVV10's value), and agree on the sign.", "top_over_the_free_atom": "The 4 functionals span 1.47 eV (141% of r²SCAN+rVV10's value), and differ in sign."}, "landing_from_above": {"height_A": 1.36, "nearest_neighbours_A": {"S": [2.3], "Pt": [2.42, 2.6]}, "guest_hirshfeld_moment_muB": 0.0, "guest_bader_charge_e": 0.81, "sheet_bonds_opened": ["Pt–S from 2.41 to 3.65 Å"], "largest_move_of_a_sheet_atom_A": 0.72, "cell_moment_muB": {"r²SCAN+rVV10": 0.0, "HSE06+rVV10": 0.0, "rev-vdW-DF2": 0.0, "RPBE": 0.0}, "highest_filled_and_lowest_empty_level_from_the_upper_vacuum_eV": {"r²SCAN+rVV10": [-5.76, -5.02], "HSE06+rVV10": [-6.01, -4.88]}}, "deepest_minimum": {"height_A": 1.4, "nearest_neighbours_A": {"S": [2.2, 2.23], "Pt": [2.43]}, "guest_hirshfeld_moment_muB": 0.0, "guest_bader_charge_e": 0.87, "sheet_bonds_opened": ["Pt–S from 2.41 to 3.90 Å", "Pt–S from 2.35 to 3.32 Å"], "sheet_bonds_made": ["Pt–Pt from 3.18 to 2.68 Å"], "largest_move_of_a_sheet_atom_A": 0.85, "cell_moment_muB": {"r²SCAN+rVV10": 0.0, "HSE06+rVV10": 0.0, "rev-vdW-DF2": 0.0, "RPBE": 0.0}, "highest_filled_and_lowest_empty_level_from_the_upper_vacuum_eV": {"r²SCAN+rVV10": [-5.96, -5.29], "HSE06+rVV10": [-6.2, -5.15]}}, "top_of_the_path": {"height_A": 0.79, "nearest_neighbours_A": {"S": [2.22, 2.22, 2.38], "Pt": [2.42]}, "guest_hirshfeld_moment_muB": 0.01, "guest_bader_charge_e": 0.86, "sheet_bonds_opened": ["Pt–S from 2.41 to 3.65 Å", "Pt–S from 2.41 to 3.71 Å", "Pt–S from 2.35 to 3.47 Å"], "sheet_bonds_made": ["Pt–Pt from 3.18 to 2.51 Å", "Pt–Pt from 3.39 to 2.60 Å"], "largest_move_of_a_sheet_atom_A": 1.21, "cell_moment_muB": {"r²SCAN+rVV10": 0.0, "HSE06+rVV10": 2.0, "rev-vdW-DF2": 0.0, "RPBE": 0.0}, "about_the_moments": "On the finer k-mesh r²SCAN+rVV10 gives the cell 2.0 μB, so these moments, and the splitting of any levels, come partly from the coarser one.", "highest_filled_and_lowest_empty_level_from_the_upper_vacuum_eV": {"r²SCAN+rVV10": [-5.85, -5.47], "HSE06+rVV10": [-6.17, -5.37]}, "energy_of_bending_the_sheet_alone_eV": 3.34}, "path": {"about": "From above to below, in r²SCAN+rVV10, without the finer mesh. Energies count from the landing from above, and the images' include the smearing's entropy.", "steps": [{"minimum_eV": 0.0, "height_A": 1.36, "nearest_neighbours_A": {"S": [2.3], "Pt": [2.42, 2.6]}}, {"hop": "climbed", "top_eV": 0.25, "images_height_A": [1.36, 1.53, 1.68, 1.64, 1.4], "images_eV": [0.0, 0.11, 0.25, -0.07, -0.35], "images_cell_moment_muB": [0, 0, 0, 0, 0]}, {"minimum_eV": -0.35, "height_A": 1.4, "nearest_neighbours_A": {"S": [2.2, 2.23], "Pt": [2.43]}}, {"hop": "climbed", "top_eV": 0.79, "images_height_A": [1.4, 0.79, 0.16, -0.66, -1.26, -1.72, -1.44, -1.72, -1.4], "images_eV": [-0.35, 0.79, 0.69, 0.64, -0.3, 0.2, 0.03, 0.21, -0.35], "images_cell_moment_muB": [0.0, 0.0, 0.0, 0.0, 0.0, 0.0, 0.0, 0.0, 0.0], "its_dips_relaxed": [{"minimum_eV": -0.35, "height_A": -1.4, "nearest_neighbours_A": {"S": [2.2, 2.22], "Pt": [2.43]}}, {"minimum_eV": 0.0, "height_A": -1.36, "nearest_neighbours_A": {"S": [2.3], "Pt": [2.42, 2.6]}}]}, {"minimum_eV": -0.35, "height_A": -1.4, "nearest_neighbours_A": {"S": [2.2, 2.23], "Pt": [2.43]}}, {"hop": "a copy of another by symmetry", "top_eV": 0.25, "images_height_A": [-1.4, -1.64, -1.68, -1.53, -1.36], "images_eV": [-0.35, -0.07, 0.25, 0.11, 0.0], "images_cell_moment_muB": [0, 0, 0, 0, 0]}, {"minimum_eV": 0.0, "height_A": -1.36, "nearest_neighbours_A": {"S": [2.3], "Pt": [2.42, 2.6]}}], "crosses_this_far_from_the_axis_A": 2.6}, "structures": {"about": "Cartesian positions in Å, from r²SCAN+rVV10, of the guest and of 24 of the sheet's atoms about its way.", "cell": [[14.094, 0.0, 0.0], [-7.047, 12.206, 0.0], [0.0, 0.0, 16.0]], "empty": ["Pt -0.80 1.38 0.00", "Pt -2.62 4.54 0.00", "S -0.84 3.47 1.19", "S -2.58 2.47 -1.19", "Pt 0.80 -1.38 0.00", "S 2.58 -2.47 1.19", "S 0.84 -3.47 -1.19", "Pt 2.59 1.50 -0.08", "S 4.33 0.50 1.22", "S 2.55 -0.49 -1.29", "Pt 0.87 4.53 -0.05", "S 2.60 3.50 1.22", "S 0.85 2.45 -1.29", "S -0.89 5.57 -1.29", "S -6.16 0.50 1.25", "S 4.42 2.55 -1.22", "S -4.42 -2.55 1.22", "Pt -4.35 1.51 0.05", "S -2.55 0.49 1.29", "S -4.33 -0.50 -1.22", "S -4.38 3.56 1.29", "Pt -2.59 -1.50 0.08", "S -0.85 -2.45 1.29", "S -2.60 -3.50 -1.22"], "landing_from_above": ["Zn 0.34 1.90 1.26", "Pt -0.95 0.92 -0.54", "Pt -2.60 4.54 0.11", "S -0.78 3.88 1.60", "S -2.57 2.51 -1.18", "Pt 0.85 -1.33 0.02", "S 2.67 -2.53 1.28", "S 0.86 -3.42 -1.17", "Pt 2.58 1.47 0.02", "S 4.36 0.50 1.27", "S 2.60 -0.49 -1.23", "Pt 0.87 4.56 0.00", "S 2.61 3.54 1.27", "S 0.84 2.38 -1.33", "S -0.90 5.56 -1.21", "S -6.16 0.49 1.24", "S 4.42 2.55 -1.23", "S -4.41 -2.58 1.17", "Pt -4.39 1.53 0.00", "S -2.54 0.49 1.08", "S -4.40 -0.50 -1.29", "S -4.40 3.53 1.30", "Pt -2.66 -1.52 0.01", "S -0.87 -2.41 1.23", "S -2.60 -3.53 -1.28"], "deepest_minimum": ["Zn -1.38 1.85 1.46", "Pt -0.62 0.79 -0.59", "Pt -2.60 4.55 0.12", "S -0.84 3.97 1.65", "S -2.54 2.37 -1.06", "Pt 0.85 -1.40 -0.17", "S 2.59 -2.48 1.07", "S 0.86 -3.51 -1.26", "Pt 2.59 1.51 -0.15", "S 4.33 0.49 1.14", "S 2.60 -0.47 -1.42", "Pt 0.86 4.55 0.06", "S 2.63 3.47 1.23", "S 0.77 2.46 -1.19", "S -0.88 5.55 -1.20", "S -6.25 0.50 1.27", "S 4.42 2.59 -1.27", "S -4.46 -2.59 1.25", "Pt -4.41 1.51 0.17", "S -2.98 0.33 1.70", "S -4.34 -0.46 -1.15", "S -4.41 3.58 1.36", "Pt -2.58 -1.42 0.12", "S -0.79 -2.40 1.23", "S -2.57 -3.40 -1.21"], "top_of_the_path": ["Zn -1.72 2.05 0.99", "Pt 0.24 0.81 0.28", "Pt -2.69 4.65 0.12", "S -0.90 4.02 1.63", "S -2.71 2.59 -1.10", "Pt 0.92 -1.55 -0.23", "S 2.59 -2.49 1.09", "S 0.85 -3.67 -1.40", "Pt 2.68 1.56 -0.21", "S 4.33 0.51 1.14", "S 2.67 -0.50 -1.43", "Pt 0.83 4.56 0.05", "S 2.64 3.50 1.19", "S 0.75 2.47 -1.15", "S -0.93 5.58 -1.19", "S -6.23 0.48 1.30", "S 4.49 2.59 -1.32", "S -4.49 -2.61 1.26", "Pt -4.45 1.52 0.14", "S -2.93 0.29 1.59", "S -4.39 -0.47 -1.17", "S -4.48 3.62 1.36", "Pt -2.64 -1.52 0.05", "S -0.79 -2.47 1.12", "S -2.63 -3.47 -1.28"]}, "run_times": ["relaxation with r²SCAN+rVV10 in our DFT code (3 atoms): 8 s on 8 vCPUs (AMD EPYC).", "starting structures, relaxed by the learned potential PET-MAD-S 1.6 (46 atoms): 41 s on 4 vCPUs (AMD EPYC).", "r²SCAN+rVV10 relaxations in our DFT code, with searches for lower electronic states, 25 runs (46 to 47 atoms): 76 to 1,374 s each on 16 vCPUs (AMD EPYC, Intel Xeon).", "a search for resting places and paths, by the learned potential PET-MAD-S 1.6 (47 atoms): 1,101 s on 8 vCPUs (AMD EPYC).", "r²SCAN+rVV10 climbing elastic band in our DFT code, with a search for lower electronic states at its top, 3 runs (47 atoms): 185 to 1,986 s each on 16 vCPUs (AMD EPYC, AMD EPYC 9755).", "single points in our DFT code, with searches for lower electronic states, by r²SCAN+rVV10, rev-vdW-DF2, RPBE, 5 runs (1 to 47 atoms): 36 to 1,653 s each on 16 vCPUs (AMD EPYC, Intel Xeon).", "HSE06+rVV10 single point in our DFT code, started from r²SCAN+rVV10's, with searches for lower electronic states, 3 runs (47 atoms): 34 to 48 s each on one H100.", "single points in our DFT code, with searches for lower electronic states, by r²SCAN+rVV10 (46 atoms): 327 s on 16 vCPUs (Intel Xeon).", "HSE06+rVV10 single point in our DFT code, started from r²SCAN+rVV10's, with searches for lower electronic states, 2 runs (1 to 46 atoms): 15 to 42 s each on one H200.", "r²SCAN+rVV10 relaxation of the solid metal in our DFT code (2 atoms): 17 s on 8 vCPUs (AMD EPYC)."]}